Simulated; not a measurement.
{"formula": "SrZn3", "space_group": "Pnma", "property": "relaxed structure and formation energy", "method": {"name": "r²SCAN", "program": "dft", "known_error": "On alloys and other crystals with few anions or none in our tests, it missed measured formation enthalpies by 0.05 eV per atom and volumes by 1.5% on average. Its competing phases and elements may have used any of our builds. Put on one zero, their energies agreed within 0.13 meV per atom in nine of ten, but about one magnetic run in fifty ended in another state."}, "notes": ["A learned potential took the relaxation's first steps, and DFT finished it. No distortion of lower symmetry was looked for, except any that an order of spins or orbitals brings, so the crystal may be unstable against one.", "The hull is built from a list of measured and predicted phases of these elements, in the same method. Most of those were relaxed by a learned potential and then loosely by DFT, which in a few left the potential's cell as it was.", "The states at the Fermi level are averaged over about 0.1 eV.", "A label such as Zn1 counts that element's sites, in the structure's order.", "The formation energy is relative to fcc Sr (ferromagnetic in r²SCAN, unlike the real metal; the moments lower that metal by about 8 meV per Sr atom) and hcp Zn."], "structure": {"cell": {"a": 7.239, "b": 4.468, "c": 10.813}, "sites": [["Sr", "4c", 0.169, 0.25, 0.127], ["Zn", "4c", 0.1656, 0.25, 0.8159], ["Zn", "4c", 0.2046, 0.25, 0.4212], ["Zn", "4c", 0.494, 0.25, 0.8929]], "relaxed_in": "r²SCAN", "before_relaxation": {"source": "a calculated one from the Alexandria database", "space_group": "Pnma", "cell": {"a": 7.238, "b": 4.552, "c": 10.942}, "sites": [["Sr", "4c", 0.1738, 0.25, 0.1287], ["Zn", "4c", 0.1552, 0.25, 0.8184], ["Zn", "4c", 0.214, 0.25, 0.4221], ["Zn", "4c", 0.4907, 0.25, 0.8952]]}}, "values": {"formation_energy_eV_per_atom": -0.223, "energy_above_hull_meV_per_atom": 29, "cohesive_energy_eV_per_atom": 1.78, "band_gap_eV": 0.0, "states_at_fermi_level_per_eV_per_atom": 0.49, "unenhanced_sommerfeld_coefficient_mJ_per_K2_per_mol_of_atoms": 1.16, "density_g_per_cm3": 5.39, "volume_Å3_per_atom": 21.86, "magnetic_order": "none", "dimensions_of_bonding": 3, "is_polar": false, "nearest_neighbours_Å": {"Zn–Zn": 2.52, "Sr–Zn": 3.19}, "neighbours": {"Sr": "12 Zn at 3.19 to 3.46 Å", "Zn1": "4 Zn (1 at 2.52, 1 at 2.58 and 2 at 2.68 Å) and 5 Sr (2 at 3.26, 2 at 3.35 and 1 at 3.36 Å)", "Zn2": "5 Zn (1 at 2.52, 2 at 2.67 and 2 at 2.68 Å) and 4 Sr (1 at 3.19, 2 at 3.28 and 1 at 3.40 Å)", "Zn3": "5 Zn (2 at 2.52, 1 at 2.58 and 2 at 2.67 Å) and 3 Sr (2 at 3.31 and 1 at 3.46 Å) [2 more Zn at 3.22 Å]"}, "lowest_mixture_of_other_formulas": [{"formula": "SrZn5", "space_group": "Pnma", "share_of_atoms": 0.5, "formation_energy_eV_per_atom": -0.26, "structure_is_from": "the Materials Project"}, {"formula": "SrZn2", "space_group": "Imma", "share_of_atoms": 0.5, "formation_energy_eV_per_atom": -0.246, "structure_is_from": "the Materials Project"}], "energy_above_that_mixture_meV_per_atom": 29}, "notes_on_the_results": {"notes": ["Another structure of this formula, one built by analogy with a form of SrHg₃, in space group Pmmn, lies 15 meV per atom below the crystal. That structure has a formation energy of −0.238 eV per atom and 22.3 Å³ per atom, and is listed with 8 atoms in its primitive cell. On its own mesh of k-points, that structure's gap is zero in r²SCAN.", "No lower state came from starting with parallel spins."]}, "run_times": {"relaxation_and_ground_state": ["The learned potential PET-MAD, first guess at the structure, which DFT may not use (16 atoms): 13 s on 4 vCPUs (Intel Xeon).", "r²SCAN single point, 2 runs (16 atoms): 23 s (96 k-points, light settings) and 42 s (36 k-points, spin-polarised) on 4 vCPUs (Intel Xeon).", "r²SCAN single point, 3 runs (16 atoms): from 10 s to 23 s (both of those: 96 k-points, spin-polarised, light settings) on 16 vCPUs (Intel Xeon), summing to 49 s.", "r²SCAN relaxation, 2 runs (16 atoms, 5 steps): 15 s (120 k-points) and 20 s (240 k-points) on 16 vCPUs (Intel Xeon).", "r²SCAN single point with band energies (16 atoms, 126 k-points, bands at 147 k-points): 23 s on 16 vCPUs (Intel Xeon).", "Together these used 34 vCPU-minutes."]}}